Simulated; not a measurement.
{"material": "amorphous SiO₂/largely crystalline HfO₂ with an oxide layer of 75% Ta and 25% Sr", "family": "dipole layers between amorphous silica and largely crystalline hafnia", "design": {"dopant": "Ta", "codopant": "Sr", "share": 25}, "added_cations_1e14_per_cm2": {"Sr": 1.81, "Ta": 5.44}, "method": "Learned potentials made this structure. NEP89 quenched the two films, and PET-MAD relaxed them, and then, with every mass set to 25 u, melted the middle of the stack at 5000 K, held it at 3200 K for 4.5 ps, cooled it to 1400 K in 9 ps and then to 100 K, and relaxed it. r²SCAN at 500 eV (PAW, Γ point, dipole correction) then relaxed it for up to 12 steps, towards 0.12 eV/Å. Atoms tagged 0 stayed where the potentials put them, and those tagged 2 moved as one body. The undoped stacks' and crystalline oxides' values were calculated beforehand in the DFT code, with the same PAW files. A threshold shift is the vacuum step of a blank, which is the same stack with a layer of HfO₂, less this stack's.", "check_against_measurements": "This method missed its check: for six elements, differences between mean shifts were 0.32 V off, where 0.25 was allowed and predicting no change gives 0.44. That supports a large change's direction, and not its size. The other quantities are unchecked. Measured with Sr alone, in other stacks: the most negative of five caps of unknown dose (Kirsch et al., Applied Physics Letters, 2008), whose shifts were 0.25 to 0.6 V in size (Sivasubramani et al., VLSI Symposium 2007).", "limits": "There is no silicon channel, gate metal or fixed charge, and the layer was put at the interface by hand. The potentials have no explicit long-range electrostatics. PET-MAD's energies favour large dipoles more than r²SCAN's do, so it probably exaggerates differences between layers. The slab's free faces can set its gap. The melt's height is fixed by an assumed volume for each oxide, which the added thickness mostly repeats.", "note": "This is one small glass. Its step scatters from glass to glass by 0.6 to 1.2 V, depending on the layer, so only the mean of many is a prediction. A state's shares are as the DFT code divides it among the atoms, and another division would give other shares.", "zero_of_the_shifts": "The blank only adds HfO₂ to HfO₂, which should shift nothing, yet its vacuum step lies 0.26 ± 0.05 V from that of the stack with no layer, for an unknown cause. So the zero of these shifts is unsure by about that much, and those from the blank were mostly more negative than the measured ones.", "threshold_shift_of_all_cells_V": {"mean": -0.465, "standard_error": 0.065, "cells": 127, "mean_from_the_stack_with_no_layer": -0.205}, "r2SCAN": {"vacuum_step_hafnia_less_silica_eV": -1.061, "slab_gap_eV": 3.399, "highest_filled_state_shares": {"O": 0.94, "Si": 0.04, "Hf": 0.0, "Ta": 0.0, "Sr": 0.02}, "lowest_empty_state_shares": {"O": 0.38, "Si": 0.0, "Hf": 0.12, "Ta": 0.5, "Sr": 0.0}, "threshold_shift_V": -0.51, "largest_force_left_eV_per_angstrom": 0.085, "dopants": {"Sr": {"effective_coordination_number": 4.08, "oxygen_bond_angstrom": 2.422, "share_of_its_oxygens_on_Si": 0.57, "share_of_its_oxygens_on_Hf": 0.43}, "Ta": {"effective_coordination_number": 5.1, "oxygen_bond_angstrom": 1.945, "share_of_its_oxygens_on_Si": 0.39, "share_of_its_oxygens_on_Hf": 0.61}}, "Si_O_Si_bridges": 40, "oxygens_on_one_Si": 16, "O_O_bonds": 0}, "structure_from_the_learned_potentials": {"cell_angstrom": [10.5, 10.5, 30.0], "elements": "O Si Si O O Si Si O O Si O O O O O O Si Si O O O O O Si O O O O O Si O O Si Si Si O O O O O Si O Si O O Si O Si O O O O O O Si Si Si O Si O Si O O O O O Si Si Si O O O O O O O Hf O O Hf Hf O Hf O Hf O O Hf O O O Hf O O Hf O Hf O O Hf O O O O Hf O O O Hf Hf O O O Hf O Hf O Hf O O O Hf O Hf O Hf O O O Hf O O Hf O O Hf O Hf O O O Hf O O O Ta Ta O O O O Sr O O O O O O Ta Ta O O Ta O O Sr O Ta O", "tags": "0111011010010010000011001111000001011000110100110100011000110100110110001221211212112121121222211112112222122112222121112112211212111221221121221111111111111111111111111", "positions_angstrom": [[3.617, 1.126, 7.621], [9.739, 0.448, 14.303], [7.068, 2.158, 11.244], [8.167, 1.186, 10.545], [2.63, 7.328, 5.795], [6.825, 5.105, 11.659], [1.696, 1.04, 11.097], [6.095, 4.151, 6.032], [7.094, 5.874, 15.538], [1.507, 3.139, 6.418], [9.418, 0.23, 6.249], [1.952, 8.144, 10.261], [2.141, 4.634, 6.178], [0.182, 6.115, 6.241], [5.829, 2.574, 10.298], [10.441, 2.784, 6.085], [6.279, 2.517, 6.222], [1.749, 6.162, 6.571], [7.219, 9.412, 7.1], [8.988, 1.961, 8.172], [2.221, 10.15, 11.798], [6.269, 1.396, 12.464], [2.459, 2.173, 5.521], [8.832, 9.543, 7.201], [4.541, 5.221, 15.036], [5.632, 6.065, 10.922], [9.277, 8.125, 11.15], [2.307, 8.932, 15.507], [9.32, 8.074, 6.805], [2.61, 7.685, 8.89], [4.846, 8.746, 6.562], [6.202, 2.205, 7.821], [6.778, 5.261, 7.022], [8.865, 8.562, 12.657], [9.443, 6.507, 7.177], [0.262, 0.996, 10.269], [6.445, 0.385, 15.849], [1.699, 2.822, 8.012], [9.465, 6.393, 8.808], [7.808, 2.2, 5.77], [3.442, 10.088, 15.437], [7.639, 3.647, 11.51], [3.26, 8.761, 6.338], [0.175, 5.778, 11.029], [5.09, 1.649, 5.505], [9.194, 1.832, 6.547], [2.826, 1.531, 10.037], [2.759, 8.597, 11.631], [9.324, 9.931, 8.7], [8.038, 6.029, 11.19], [3.969, 6.852, 9.204], [2.619, 8.9, 7.816], [6.53, 4.688, 8.522], [2.502, 7.482, 12.729], [5.162, 3.938, 14.215], [3.077, 2.262, 8.648], [6.088, 8.315, 7.468], [6.265, 6.781, 6.977], [9.433, 6.558, 10.496], [9.874, 9.731, 13.191], [3.602, 1.123, 5.991], [1.776, 2.232, 12.194], [8.343, 5.433, 6.678], [1.749, 6.509, 8.178], [7.31, 9.195, 12.961], [6.916, 0.507, 18.202], [5.746, 3.326, 8.899], [9.35, 0.91, 9.43], [5.127, 7.451, 10.188], [5.972, 8.356, 9.1], [3.092, 10.142, 5.488], [4.138, 3.494, 8.749], [4.485, 2.371, 17.102], [0.377, 8.08, 22.489], [0.426, 9.832, 24.443], [1.542, 9.819, 20.619], [1.791, 9.83, 22.968], [9.958, 10.327, 15.777], [10.199, 8.472, 18.499], [7.04, 2.823, 22.987], [0.622, 7.989, 20.181], [5.629, 1.078, 22.498], [10.038, 3.67, 17.428], [1.42, 3.233, 16.119], [9.632, 4.574, 24.079], [1.492, 4.478, 13.732], [8.484, 9.827, 24.509], [0.206, 4.69, 20.395], [1.137, 4.896, 18.636], [8.152, 4.573, 22.7], [4.922, 9.214, 19.115], [7.04, 6.324, 22.987], [3.227, 9.828, 24.503], [8.486, 6.327, 24.509], [1.791, 2.829, 22.966], [6.904, 9.841, 20.867], [5.956, 7.979, 20.394], [2.984, 1.077, 19.326], [2.309, 7.993, 18.912], [7.043, 9.825, 22.982], [1.685, 10.415, 17.638], [4.123, 10.054, 16.998], [5.67, 2.823, 24.459], [5.625, 4.573, 22.5], [1.79, 6.33, 22.968], [2.906, 8.08, 22.684], [9.651, 6.539, 20.312], [8.155, 8.075, 22.695], [9.63, 8.076, 24.078], [5.815, 4.378, 20.089], [7.016, 6.156, 20.7], [5.626, 8.069, 22.5], [8.485, 2.823, 24.512], [9.632, 1.077, 24.078], [5.671, 6.322, 24.459], [6.298, 9.306, 17.314], [0.375, 4.578, 22.487], [7.376, 1.16, 20.063], [0.098, 7.3, 15.759], [7.182, 7.964, 18.713], [0.427, 2.829, 24.444], [2.535, 1.931, 17.258], [6.941, 2.907, 20.985], [4.373, 4.577, 24.081], [5.67, 9.826, 24.45], [2.997, 5.757, 19.17], [1.645, 6.259, 20.808], [2.909, 1.078, 22.682], [9.116, 4.211, 19.245], [4.374, 8.076, 24.081], [4.526, 6.644, 20.13], [6.429, 2.824, 18.739], [0.749, 1.224, 20.13], [2.904, 4.582, 22.685], [0.426, 6.327, 24.445], [0.502, 9.02, 16.709], [0.38, 1.083, 22.487], [4.375, 1.076, 24.079], [6.372, 5.366, 18.219], [1.268, 2.963, 20.874], [8.157, 1.076, 22.692], [8.273, 6.222, 18.876], [3.228, 2.828, 24.495], [3.228, 6.33, 24.5], [4.628, 10.02, 14.301], [5.434, 5.954, 16.587], [1.879, 2.746, 14.084], [8.371, 2.761, 16.862], [9.305, 1.034, 19.996], [4.384, 8.502, 11.197], [0.659, 2.228, 18.348], [2.302, 6.508, 14.919], [3.64, 5.872, 17.313], [8.204, 0.932, 14.123], [6.155, 3.135, 15.229], [7.948, 8.446, 16.246], [5.31, 7.759, 16.413], [8.843, 7.274, 13.672], [3.121, 9.774, 18.797], [8.68, 6.935, 15.538], [3.945, 4.097, 19.678], [3.847, 3.074, 13.813], [6.45, 2.167, 16.943], [0.229, 1.69, 14.131], [2.694, 1.063, 15.368], [2.233, 5.19, 11.458], [9.16, 5.667, 17.105], [6.495, 0.143, 13.851], [5.952, 4.684, 12.983]]}, "structure_after_r2SCAN": {"cell_angstrom": [10.5, 10.5, 30.0], "elements": "O Si Si O O Si Si O O Si O O O O O O Si Si O O O O O Si O O O O O Si O O Si Si Si O O O O O Si O Si O O Si O Si O O O O O O Si Si Si O Si O Si O O O O O Si Si Si O O O O O O O Hf O O Hf Hf O Hf O Hf O O Hf O O O Hf O O Hf O Hf O O Hf O O O O Hf O O O Hf Hf O O O Hf O Hf O Hf O O O Hf O Hf O Hf O O O Hf O O Hf O O Hf O Hf O O O Hf O O O Ta Ta O O O O Sr O O O O O O Ta Ta O O Ta O O Sr O Ta O", "tags": "0111011010010010000011001111000001011000110100110100011000110100110110001221211212112121121222211112112222122112222121112112211212111221221121221111111111111111111111111", "positions_angstrom": [[3.617, 1.126, 7.621], [10.189, 0.595, 14.256], [7.225, 2.316, 11.151], [8.278, 1.256, 10.535], [2.63, 7.328, 5.795], [7.006, 5.251, 11.542], [1.791, 1.06, 11.097], [6.095, 4.151, 6.032], [7.663, 6.061, 15.384], [1.507, 3.139, 6.418], [9.418, 0.23, 6.249], [1.998, 8.154, 10.277], [2.141, 4.634, 6.178], [0.182, 6.115, 6.241], [5.876, 2.581, 10.304], [10.441, 2.784, 6.085], [6.279, 2.517, 6.222], [1.749, 6.162, 6.571], [7.219, 9.412, 7.1], [8.988, 1.961, 8.172], [2.333, 10.18, 11.793], [6.616, 1.683, 12.525], [2.459, 2.173, 5.521], [8.832, 9.543, 7.201], [5.087, 5.347, 15.062], [5.719, 6.085, 10.85], [9.575, 8.281, 11.035], [2.849, 9.078, 15.471], [9.32, 8.074, 6.805], [2.61, 7.685, 8.89], [4.846, 8.746, 6.562], [6.202, 2.205, 7.821], [6.778, 5.261, 7.022], [9.262, 8.791, 12.541], [9.443, 6.507, 7.177], [0.346, 1.011, 10.265], [6.929, 0.578, 15.794], [1.699, 2.822, 8.012], [9.465, 6.393, 8.808], [7.808, 2.2, 5.77], [3.936, 10.276, 15.383], [7.785, 3.837, 11.164], [3.26, 8.761, 6.338], [0.244, 5.808, 10.985], [5.09, 1.649, 5.505], [9.194, 1.832, 6.547], [2.898, 1.476, 10.002], [2.836, 8.632, 11.625], [9.324, 9.931, 8.7], [8.14, 6.311, 11.214], [3.969, 6.852, 9.204], [2.619, 8.9, 7.816], [6.53, 4.688, 8.522], [2.615, 7.516, 12.723], [5.602, 4.063, 14.194], [3.077, 2.262, 8.648], [6.088, 8.315, 7.468], [6.265, 6.781, 6.977], [9.56, 6.677, 10.468], [10.29, 9.967, 13.042], [3.602, 1.123, 5.991], [2.007, 2.282, 12.154], [8.343, 5.433, 6.678], [1.749, 6.509, 8.178], [7.725, 9.425, 12.859], [7.508, 0.805, 18.113], [5.746, 3.326, 8.899], [9.426, 0.92, 9.416], [5.148, 7.454, 10.168], [5.972, 8.356, 9.1], [3.092, 10.142, 5.488], [4.138, 3.494, 8.749], [5.038, 2.59, 17.021], [1.172, 8.439, 22.364], [1.221, 10.19, 24.318], [2.27, 10.098, 20.494], [2.587, 10.188, 22.844], [10.498, 10.377, 15.671], [10.664, 8.416, 18.413], [7.836, 3.182, 22.862], [1.291, 8.243, 20.119], [6.424, 1.436, 22.374], [10.563, 3.943, 17.32], [1.954, 3.483, 16.006], [10.428, 4.932, 23.954], [1.885, 4.621, 13.625], [9.28, 10.186, 24.384], [0.898, 4.978, 20.276], [1.839, 5.242, 18.561], [8.947, 4.931, 22.575], [5.504, 9.563, 19.067], [7.836, 6.682, 22.862], [4.022, 10.186, 24.378], [9.282, 6.686, 24.384], [2.587, 3.187, 22.841], [7.643, 10.182, 20.755], [6.63, 8.332, 20.296], [3.528, 1.399, 19.173], [2.85, 8.284, 18.727], [7.839, 10.184, 22.857], [2.176, 10.653, 17.587], [4.628, 10.277, 16.925], [6.466, 3.182, 24.334], [6.42, 4.931, 22.376], [2.586, 6.688, 22.843], [3.702, 8.439, 22.56], [10.362, 6.805, 20.355], [8.95, 8.434, 22.57], [10.426, 8.434, 23.954], [6.613, 4.743, 19.975], [7.759, 6.563, 20.58], [6.422, 8.427, 22.375], [9.28, 3.181, 24.387], [10.428, 1.435, 23.952], [6.466, 6.68, 24.334], [6.846, 9.567, 17.243], [1.17, 4.937, 22.362], [8.083, 1.478, 19.944], [0.663, 7.496, 15.633], [7.824, 8.36, 18.635], [1.223, 3.188, 24.319], [3.08, 2.183, 17.156], [7.761, 3.263, 20.841], [5.169, 4.936, 23.956], [6.465, 10.184, 24.325], [3.722, 6.017, 19.121], [2.378, 6.602, 20.709], [3.704, 1.436, 22.558], [9.785, 4.573, 19.138], [5.169, 8.435, 23.956], [5.194, 7.018, 20.045], [7.038, 3.177, 18.602], [1.458, 1.549, 20.039], [3.7, 4.94, 22.56], [1.222, 6.686, 24.32], [1.09, 9.152, 16.653], [1.175, 1.442, 22.362], [5.17, 1.434, 23.954], [7.089, 5.782, 18.128], [2.005, 3.291, 20.757], [8.953, 1.434, 22.567], [9.096, 6.737, 18.77], [4.023, 3.187, 24.37], [4.023, 6.689, 24.375], [5.097, 10.199, 14.238], [6.079, 6.205, 16.518], [2.287, 2.903, 14.008], [8.939, 2.996, 16.76], [10.007, 1.286, 19.869], [4.444, 8.515, 11.179], [1.264, 2.571, 18.276], [2.836, 6.582, 14.91], [4.29, 6.166, 17.26], [8.661, 1.093, 14.111], [6.677, 3.246, 15.104], [8.507, 8.614, 16.154], [5.931, 8.013, 16.318], [9.349, 7.516, 13.548], [3.683, 10.05, 18.726], [9.237, 7.138, 15.397], [4.729, 4.422, 19.649], [4.253, 3.243, 13.797], [7.006, 2.395, 16.874], [0.636, 1.877, 14.201], [3.166, 1.235, 15.299], [2.338, 5.323, 11.356], [9.756, 5.911, 16.974], [6.941, 0.358, 13.81], [6.322, 4.793, 12.929]]}, "run_times": ["melt and quench of 2 cells with the learned potential PET-MAD, 64 runs (169 atoms): 2,132 to 3,980 s each on 4 vCPUs (AMD EPYC, Intel Xeon).", "r²SCAN relaxation, 128 runs (169 atoms): 130 to 752 s each on 16 vCPUs (AMD EPYC, Intel Xeon).", "HSE06 single point, 4 runs (169 atoms): 419 to 652 s each on 16 vCPUs (AMD EPYC)."]}